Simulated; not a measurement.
{"material": "monolayer ZrS₂ on TiC(100)", "family": "contacts to monolayer semiconductors", "design": {"channel": "ZrS2", "contact": "TiC", "face": null}, "system": "monolayer ZrS₂ on TiC(100)", "channel": "ZrS₂", "contact": "TiC", "contact_structure": "rock salt", "contact_face": "(100)", "method": "One unstrained sheet on a slab of the contact, relaxed in r²SCAN+rVV10 by our DFT code, with 0.1 eV of Gaussian smearing, from a structure that the learned potential PET-MAD had chosen and relaxed. The free sheet's HSE06 band edges, with spin–orbit shifts from r²SCAN in VASP, are placed by the electrostatic potential at the sheet's innermost atoms. The values are the cells' weighted mean.", "check_against_measurements": {"summary": "Against published spectra of 18 monolayers on clean conductors (such as those of Bruix et al.), hole barriers were 0.20 eV off (root mean square, and 0.64 at worst), and the change from one channel to another 0.13 eV off, while three monolayer transistors' electron barriers (Xing et al. and Liu et al.) were 0.16 to 0.63 eV under the calculated ones. The change from one contact to another is much less sure: in those spectra it was 0.23 eV off, no better than predicting no change (0.20), and in devices, mostly of thicker flakes that were calculated as one sheet, it was 0.34 eV off against 0.42, a gain that rests on one laboratory's series, with only 5 of 14 large calculated changes measured at half their size or more. One more measured contact gave no result, as its relaxation didn't settle. A later comparison, with one spectrum each of MoSSe, WSSe, PtTe₂, phosphorene, arsenene and PbI₂ (such as that of Sakano et al.), was worse: their hole barriers were 0.38 eV off (0.73 for phosphorene), and a change of channel 0.41 eV, against 0.73 for predicting none. Beyond those, only the dichalcogenides of Mo and W, PtSe₂, InSe and GaSe were compared. The other properties, the metallic compounds and most of the other contacts weren't.", "properties": {"electron barrier": {"bar": "missed, with an error of 0.23 eV in a change of contact in spectra, against 0.20 for predicting no change, though it met the bar in devices and, over all the spectra, for a change of channel", "least_change_taken_as_resolved": "0.45 eV"}, "hole barrier": {"bar": "missed, with an error of 0.23 eV in a change of contact in spectra, against 0.20 for predicting no change, though it met the bar in devices and, over all the spectra, for a change of channel", "least_change_taken_as_resolved": "0.45 eV"}}, "failed": {"a barrier's change between two contacts, against spectra": "an error in a change of 0.23 eV, against a bar of 0.40 and 0.20 for predicting no change, though it beat that against devices"}}, "limits": "This is an ideal, clean and static contact to an undoped sheet, unlike a metal that is evaporated straight onto one. The free sheet's edges are moved rigidly, which leaves out the contact's screening of the gap and the mixing of their states. Barriers read from transistors can be far lower. Only pure Fe, Co and Ni have spin, and no charge density wave is looked for, though a contact's free top layer can relax into one. The sheet can shift one thin slab's work function by up to about 0.3 eV.", "caution": "Some of these results are doubtful; see the notes after them.", "definitions": "The electron barrier is the sheet's conduction edge less the Fermi level, and the hole barrier the Fermi level less its valence edge. The spacing is between the two facing planes of atoms. The work of separation parts the two without letting either relax.", "free_sheet": {"structure": "1T", "lattice_A": [3.678, 3.678], "ionisation_energy_eV": 7.059, "electron_affinity_eV": 5.073}, "values": {"electron_barrier_eV": 0.292, "hole_barrier_eV": 1.694, "work_function_of_slab_underside_eV": 4.663, "vacuum_level_change_on_adding_sheet_eV": 0.596, "rigid_work_of_separation_J_per_m2": 0.613, "spacing_between_outer_planes_A": 2.778}, "cells": [{"contact_thickness": "5 planes", "contact_strains": [0.0426, 0.0032], "area_A2": 58.58, "weight": 0.5, "values": {"electron_barrier_eV": 0.294, "hole_barrier_eV": 1.692, "work_function_of_slab_underside_eV": 4.691, "vacuum_level_change_on_adding_sheet_eV": 0.572, "rigid_work_of_separation_J_per_m2": 0.612, "spacing_between_outer_planes_A": 2.781}, "largest_force_eV_per_A": 0.038, "structure_from_learned_potential": {"cell_A": [[-0.0, 6.371, 0.0], [-9.195, -3.185, 0.0], [0.0, 0.0, 28.296]], "symbols": ["Zr", "S", "S", "Zr", "S", "S", "Zr", "S", "S", "Zr", "S", "S", "Zr", "S", "S", "Ti", "Ti", "Ti", "Ti", "Ti", "Ti", "C", "C", "C", "C", "C", "C", "Ti", "Ti", "Ti", "Ti", "Ti", "Ti", "C", "C", "C", "C", "C", "C", "Ti", "Ti", "Ti", "Ti", "Ti", "Ti", "C", "C", "C", "C", "C", "C", "Ti", "Ti", "Ti", "Ti", "Ti", "Ti", "C", "C", "C", "C", "C", "C", "Ti", "Ti", "Ti", "Ti", "Ti", "Ti", "C", "C", "C", "C", "C", "C"], "positions_A": [[-7.668, 5.316, 19.897], [-7.668, 7.459, 21.296], [-5.862, 6.374, 18.37], [-3.987, 5.32, 19.859], [-3.999, 7.446, 21.285], [-2.187, 6.384, 18.368], [-5.833, 8.503, 19.844], [-5.815, 10.617, 21.291], [-3.952, 9.568, 18.368], [-0.308, 5.318, 19.844], [-0.326, 7.431, 21.292], [1.527, 6.39, 18.39], [-2.155, 8.505, 19.862], [-2.142, 10.632, 21.285], [-0.277, 9.56, 18.371], [0.008, 0.001, 15.522], [-3.052, 0.001, 15.545], [-6.122, -0.0, 15.563], [-0.004, 3.185, 15.563], [-3.075, 3.186, 15.544], [-6.134, 3.187, 15.52], [-7.663, -1.581, 15.562], [-1.532, 1.601, 15.564], [-4.594, 1.586, 15.566], [-7.663, 1.584, 15.564], [-1.536, 4.772, 15.567], [-4.599, 4.786, 15.564], [-7.663, 1.593, 13.45], [-1.533, 4.778, 13.45], [-4.598, 4.778, 13.45], [-7.663, -1.593, 13.45], [-1.533, 1.593, 13.45], [-4.598, 1.593, 13.45], [-6.13, 3.185, 13.46], [0.0, 0.0, 13.46], [-3.065, 0.0, 13.46], [-6.13, 0.0, 13.46], [0.0, 3.185, 13.46], [-3.065, 3.185, 13.46], [-6.13, 0.0, 11.303], [0.0, 3.185, 11.303], [-3.065, 3.185, 11.303], [-6.13, 3.185, 11.303], [0.0, 0.0, 11.303], [-3.065, 0.0, 11.303], [-4.598, 1.593, 11.296], [-7.663, 1.593, 11.296], [-1.533, 4.778, 11.296], [-4.598, -1.593, 11.296], [-7.663, -1.593, 11.296], [-1.533, 1.593, 11.296], [-4.598, -1.593, 9.162], [-7.663, -1.593, 9.162], [-1.533, 1.593, 9.162], [-4.598, 1.593, 9.162], [-7.663, 1.593, 9.162], [-1.533, 4.778, 9.162], [-3.065, 0.0, 9.154], [-6.13, 0.0, 9.154], [0.0, 3.185, 9.154], [-3.065, 3.185, 9.154], [-6.13, 3.185, 9.154], [0.0, 6.371, 9.154], [-3.065, 3.185, 7.093], [-6.13, 3.185, 7.093], [0.0, 0.0, 7.093], [-3.065, 0.0, 7.093], [-6.13, 0.0, 7.093], [0.0, 3.185, 7.093], [-1.533, 4.778, 7.0], [-4.598, -1.593, 7.0], [-7.663, -1.593, 7.0], [-1.533, 1.593, 7.0], [-4.598, 1.593, 7.0], [-7.663, 1.593, 7.0]]}, "structure_after_dft": {"cell_A": [[-0.0, 6.371, 0.0], [-9.195, -3.185, 0.0], [0.0, 0.0, 28.296]], "symbols": ["Zr", "S", "S", "Zr", "S", "S", "Zr", "S", "S", "Zr", "S", "S", "Zr", "S", "S", "Ti", "Ti", "Ti", "Ti", "Ti", "Ti", "C", "C", "C", "C", "C", "C", "Ti", "Ti", "Ti", "Ti", "Ti", "Ti", "C", "C", "C", "C", "C", "C", "Ti", "Ti", "Ti", "Ti", "Ti", "Ti", "C", "C", "C", "C", "C", "C", "Ti", "Ti", "Ti", "Ti", "Ti", "Ti", "C", "C", "C", "C", "C", "C", "Ti", "Ti", "Ti", "Ti", "Ti", "Ti", "C", "C", "C", "C", "C", "C"], "positions_A": [[-7.669, 5.326, 19.849], [-7.669, 7.465, 21.248], [-5.857, 6.39, 18.328], [-3.987, 5.328, 19.818], [-4.003, 7.46, 21.242], [-2.186, 6.395, 18.336], [-5.835, 8.511, 19.796], [-5.817, 10.637, 21.246], [-3.959, 9.58, 18.337], [-0.309, 5.326, 19.796], [-0.325, 7.451, 21.246], [1.525, 6.399, 18.349], [-2.156, 8.513, 19.818], [-2.139, 10.646, 21.242], [-0.285, 9.574, 18.328], [0.012, 0.0, 15.519], [-3.044, -0.0, 15.54], [-6.12, -0.0, 15.555], [-0.01, 3.185, 15.555], [-3.086, 3.185, 15.54], [-6.142, 3.186, 15.519], [-7.663, -1.59, 15.569], [-1.53, 1.593, 15.571], [-4.595, 1.588, 15.573], [-7.662, 1.587, 15.57], [-1.534, 4.773, 15.573], [-4.6, 4.778, 15.571], [-7.663, 1.593, 13.443], [-1.533, 4.778, 13.443], [-4.598, 4.778, 13.443], [-7.663, -1.593, 13.443], [-1.533, 1.593, 13.443], [-4.598, 1.593, 13.443], [-6.13, 3.185, 13.461], [0.0, 0.0, 13.461], [-3.065, 0.0, 13.461], [-6.13, 0.0, 13.461], [0.0, 3.185, 13.461], [-3.065, 3.185, 13.461], [-6.13, 0.0, 11.316], [0.0, 3.185, 11.316], [-3.065, 3.185, 11.316], [-6.13, 3.185, 11.316], [0.0, 0.0, 11.316], [-3.065, 0.0, 11.316], [-4.598, 1.593, 11.307], [-7.663, 1.593, 11.307], [-1.533, 4.778, 11.307], [-4.598, -1.593, 11.307], [-7.663, -1.593, 11.307], [-1.533, 1.593, 11.307], [-4.598, -1.593, 9.186], [-7.663, -1.593, 9.186], [-1.533, 1.593, 9.186], [-4.598, 1.593, 9.186], [-7.663, 1.593, 9.186], [-1.533, 4.778, 9.186], [-3.065, 0.0, 9.161], [-6.13, 0.0, 9.161], [0.0, 3.185, 9.161], [-3.065, 3.185, 9.161], [-6.13, 3.185, 9.161], [0.0, 6.371, 9.161], [-3.065, 3.185, 7.11], [-6.13, 3.185, 7.11], [0.0, 0.0, 7.11], [-3.065, 0.0, 7.11], [-6.13, 0.0, 7.11], [0.0, 3.185, 7.11], [-1.533, 4.778, 7.021], [-4.598, -1.593, 7.021], [-7.663, -1.593, 7.021], [-1.533, 1.593, 7.021], [-4.598, 1.593, 7.021], [-7.663, 1.593, 7.021]]}}, {"contact_thickness": "6 planes", "contact_strains": [0.0426, 0.0032], "area_A2": 58.58, "weight": 0.5, "values": {"electron_barrier_eV": 0.29, "hole_barrier_eV": 1.696, "work_function_of_slab_underside_eV": 4.636, "vacuum_level_change_on_adding_sheet_eV": 0.619, "rigid_work_of_separation_J_per_m2": 0.614, "spacing_between_outer_planes_A": 2.775}, "largest_force_eV_per_A": 0.006, "structure_from_learned_potential": {"cell_A": [[-0.0, 6.371, 0.0], [-9.195, -3.185, 0.0], [0.0, 0.0, 30.45]], "symbols": ["Zr", "S", "S", "Zr", "S", "S", "Zr", "S", "S", "Zr", "S", "S", "Zr", "S", "S", "Ti", "Ti", "Ti", "Ti", "Ti", "Ti", "C", "C", "C", "C", "C", "C", "Ti", "Ti", "Ti", "Ti", "Ti", "Ti", "C", "C", "C", "C", "C", "C", "Ti", "Ti", "Ti", "Ti", "Ti", "Ti", "C", "C", "C", "C", "C", "C", "Ti", "Ti", "Ti", "Ti", "Ti", "Ti", "C", "C", "C", "C", "C", "C", "Ti", "Ti", "Ti", "Ti", "Ti", "Ti", "C", "C", "C", "C", "C", "C", "Ti", "Ti", "Ti", "Ti", "Ti", "Ti", "C", "C", "C", "C", "C", "C"], "positions_A": [[-8.934, 5.313, 22.001], [-8.92, 7.428, 23.445], [-7.056, 6.38, 20.524], [-5.257, 5.315, 22.013], [-5.244, 7.441, 23.44], [-3.377, 6.373, 20.524], [-7.089, 8.5, 22.017], [-7.099, 10.628, 23.441], [-5.291, 9.565, 20.523], [-1.575, 5.312, 22.046], [-1.574, 7.453, 23.45], [0.237, 6.372, 20.525], [-3.41, 8.499, 22.0], [-3.428, 10.614, 23.444], [-1.577, 9.57, 20.544], [0.007, 0.0, 17.715], [-3.071, -0.0, 17.714], [-6.141, 0.001, 17.694], [-0.004, 3.187, 17.671], [-3.057, 3.187, 17.674], [-6.118, 3.187, 17.698], [-7.659, -1.6, 17.719], [-1.534, 1.584, 17.717], [-4.603, 1.587, 17.72], [-7.665, 1.601, 17.716], [-1.533, 4.789, 17.714], [-4.596, 4.784, 17.717], [-7.663, 1.593, 15.598], [-1.533, 4.778, 15.598], [-4.598, 4.778, 15.598], [-7.663, -1.593, 15.598], [-1.533, 1.593, 15.598], [-4.598, 1.593, 15.598], [-6.13, 3.185, 15.612], [0.0, 0.0, 15.612], [-3.065, 0.0, 15.612], [-6.13, 0.0, 15.612], [0.0, 3.185, 15.612], [-3.065, 3.185, 15.612], [-6.13, 0.0, 13.455], [0.0, 3.185, 13.455], [-3.065, 3.185, 13.455], [-6.13, 3.185, 13.455], [0.0, 0.0, 13.455], [-3.065, 0.0, 13.455], [-4.598, 1.593, 13.451], [-7.663, 1.593, 13.451], [-1.533, 4.778, 13.451], [-4.598, -1.593, 13.451], [-7.663, -1.593, 13.451], [-1.533, 1.593, 13.451], [-4.598, -1.593, 11.301], [-7.663, -1.593, 11.301], [-1.533, 1.593, 11.301], [-4.598, 1.593, 11.301], [-7.663, 1.593, 11.301], [-1.533, 4.778, 11.301], [-3.065, 0.0, 11.297], [-6.13, 0.0, 11.297], [0.0, 3.185, 11.297], [-3.065, 3.185, 11.297], [-6.13, 3.185, 11.297], [0.0, 6.371, 11.297], [-3.065, 3.185, 9.165], [-6.13, 3.185, 9.165], [0.0, 0.0, 9.165], [-3.065, 0.0, 9.165], [-6.13, 0.0, 9.165], [0.0, 3.185, 9.165], [-1.533, 4.778, 9.152], [-4.598, -1.593, 9.152], [-7.663, -1.593, 9.152], [-1.533, 1.593, 9.152], [-4.598, 1.593, 9.152], [-7.663, 1.593, 9.152], [-1.533, 1.593, 7.092], [-4.598, 1.593, 7.092], [-7.663, 1.593, 7.092], [-1.533, 4.778, 7.092], [-4.598, -1.593, 7.092], [-7.663, -1.593, 7.092], [0.0, 3.185, 7.0], [-3.065, 3.185, 7.0], [-6.13, 3.185, 7.0], [0.0, 0.0, 7.0], [-3.065, 0.0, 7.0], [-6.13, 0.0, 7.0]]}, "structure_after_dft": {"cell_A": [[-0.0, 6.371, 0.0], [-9.195, -3.185, 0.0], [0.0, 0.0, 30.45]], "symbols": ["Zr", "S", "S", "Zr", "S", "S", "Zr", "S", "S", "Zr", "S", "S", "Zr", "S", "S", "Ti", "Ti", "Ti", "Ti", "Ti", "Ti", "C", "C", "C", "C", "C", "C", "Ti", "Ti", "Ti", "Ti", "Ti", "Ti", "C", "C", "C", "C", "C", "C", "Ti", "Ti", "Ti", "Ti", "Ti", "Ti", "C", "C", "C", "C", "C", "C", "Ti", "Ti", "Ti", "Ti", "Ti", "Ti", "C", "C", "C", "C", "C", "C", "Ti", "Ti", "Ti", "Ti", "Ti", "Ti", "C", "C", "C", "C", "C", "C", "Ti", "Ti", "Ti", "Ti", "Ti", "Ti", "C", "C", "C", "C", "C", "C"], "positions_A": [[-8.937, 5.329, 21.935], [-8.922, 7.456, 23.386], [-7.062, 6.399, 20.48], [-5.26, 5.331, 21.958], [-5.24, 7.464, 23.382], [-3.387, 6.393, 20.467], [-7.09, 8.516, 21.963], [-7.106, 10.65, 23.384], [-5.292, 9.584, 20.476], [-1.577, 5.33, 21.987], [-1.576, 7.468, 23.387], [0.239, 6.394, 20.467], [-3.412, 8.515, 21.935], [-3.428, 10.642, 23.385], [-1.58, 9.587, 20.489], [0.008, -0.0, 17.699], [-3.076, -0.0, 17.697], [-6.15, 0.0, 17.678], [-0.009, 3.186, 17.655], [-3.053, 3.186, 17.658], [-6.111, 3.185, 17.682], [-7.661, -1.597, 17.723], [-1.532, 1.587, 17.722], [-4.599, 1.589, 17.724], [-7.665, 1.592, 17.722], [-1.532, 4.78, 17.72], [-4.595, 4.777, 17.722], [-7.663, 1.593, 15.584], [-1.533, 4.778, 15.584], [-4.598, 4.778, 15.584], [-7.663, -1.593, 15.584], [-1.533, 1.593, 15.584], [-4.598, 1.593, 15.584], [-6.13, 3.185, 15.605], [0.0, 0.0, 15.605], [-3.065, 0.0, 15.605], [-6.13, 0.0, 15.605], [0.0, 3.185, 15.605], [-3.065, 3.185, 15.605], [-6.13, 0.0, 13.456], [0.0, 3.185, 13.456], [-3.065, 3.185, 13.456], [-6.13, 3.185, 13.456], [0.0, 0.0, 13.456], [-3.065, 0.0, 13.456], [-4.598, 1.593, 13.462], [-7.663, 1.593, 13.462], [-1.533, 4.778, 13.462], [-4.598, -1.593, 13.462], [-7.663, -1.593, 13.462], [-1.533, 1.593, 13.462], [-4.598, -1.593, 11.321], [-7.663, -1.593, 11.321], [-1.533, 1.593, 11.321], [-4.598, 1.593, 11.321], [-7.663, 1.593, 11.321], [-1.533, 4.778, 11.321], [-3.065, 0.0, 11.308], [-6.13, 0.0, 11.308], [0.0, 3.185, 11.308], [-3.065, 3.185, 11.308], [-6.13, 3.185, 11.308], [0.0, 6.371, 11.308], [-3.065, 3.185, 9.194], [-6.13, 3.185, 9.194], [0.0, 0.0, 9.194], [-3.065, 0.0, 9.194], [-6.13, 0.0, 9.194], [0.0, 3.185, 9.194], [-1.533, 4.778, 9.168], [-4.598, -1.593, 9.168], [-7.663, -1.593, 9.168], [-1.533, 1.593, 9.168], [-4.598, 1.593, 9.168], [-7.663, 1.593, 9.168], [-1.533, 1.593, 7.121], [-4.598, 1.593, 7.121], [-7.663, 1.593, 7.121], [-1.533, 4.778, 7.121], [-4.598, -1.593, 7.121], [-7.663, -1.593, 7.121], [0.0, 3.185, 7.024], [-3.065, 3.185, 7.024], [-6.13, 3.185, 7.024], [0.0, 0.0, 7.024], [-3.065, 0.0, 7.024], [-6.13, 0.0, 7.024]]}}], "notes_on_the_results": {"known_limit": "For monolayer ZrS₂ on TiC(100), the barriers depend on where in the sheet its HSE06 edges are lined up. If r²SCAN+rVV10's potential is read at the face that is away from the contact, in place of the innermost atoms, the electron barrier is about 0.12 eV lower, and the hole barrier as much higher, which is 6% of the sheet's gap. Which reading is the better is untested here, so that is an uncertainty, and not a correction. Both come from the same runs of our DFT code, and differ because the contact doesn't shift the potential evenly through the sheet.", "notes": ["in the slab's own method the sheet's conduction edge lies at +0.10 eV from the Fermi level, so with 0.1 eV of smearing electrons enter that band and hold the Fermi level there; the electron barrier uses HSE06's edge with its spin–orbit shift, which lies at +0.19 eV from that one", "some of the sheet's atoms lie about a bond's length from the contact's, so mixed states may lie in its gap"]}, "run_times": ["starting structure from the learned potential PET-MAD, 2 runs (75 to 87 atoms): 43 to 55 s each on 16 vCPUs (AMD EPYC).", "r²SCAN+rVV10 relaxation in our DFT code, 2 runs (75 to 87 atoms): 146 to 300 s each on 16 vCPUs (Intel Xeon).", "r²SCAN+rVV10 single point in our DFT code, 2 runs (75 to 87 atoms): 76 to 84 s each on 60 vCPUs (AMD EPYC).", "r²SCAN+rVV10 single points on the whole and its two parts in our DFT code, 2 runs (75 to 87 atoms): 104 to 199 s each on 16 vCPUs (AMD EPYC)."]}